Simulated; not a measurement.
{"formula": "C2H7FeO8P", "space_group": "P2_1/c", "property": "effective masses", "method": {"name": "r²SCAN+U+rVV10 without spin–orbit coupling or phonons, as the bare bands' conductivity masses, averaged over each edge's carriers at 300 K", "program": "The DFT code and BoltzTraP2 26.3.1"}, "notes": ["A carrier's mass is the harmonic mean over directions.", "The distance to the next band is the least at one k-point, among the states within 0.1 eV of the edge.", "The masses are averaged over magnetic domains.", "A density-of-states mass is that of one band with both spins which would hold as many carriers.", "The moments are held in their order, which a real crystal may have lost at 300 K. Another order, even of nearly the same energy, can halve or double a heavy mass.", "Values are capped at 50 mₑ. A heavier mass is only rough, and the interpolation's noise can make it far too light.", "These masses can depend strongly on the U, and with the same U two codes differed by a quarter in one of our tests. Real carriers in such a crystal may hop as small polarons, which are left out.", "Coordinates of k are in the reciprocal axes of the conventional cell.", "The remaining notes are on the crystal's structure and ground state.", "In our tests on oxides, the gap in r²SCAN with a U missed measured ones by 0.5 eV on average, and was about as often too wide as too narrow.", "r²SCAN+U+rVV10 can choose the wrong magnetic order, or give one to a crystal that really has none."], "caution": "Some of these results are doubtful; see the notes after them.", "values": {"electron_mass_mₑ": 20, "electron_masses_by_direction_mₑ": {"at 5° from the normal to the bc plane": 8.7, "at 5° from c": 35, "along b": "over 50"}, "electron_mass_within_layers_mₑ": 14, "electron_density_of_states_mass_mₑ": 9.1, "effective_density_of_conduction_states_at_300_K_per_cm3": 6.8e+20, "conduction_bottom_at": "near k = (0.41, 0.2, −0.54)", "distance_to_the_next_conduction_band_of_its_spin_eV": 0.01, "distance_to_the_conduction_bottom_of_the_other_spin_eV": 0.05, "hole_mass_mₑ": "over 50", "hole_masses_by_direction_mₑ": {"at 34° from the normal to the bc plane": "over 50", "along b": "over 50", "at 34° from c": "over 50"}, "hole_mass_within_layers_mₑ": "over 50", "hole_density_of_states_mass_mₑ": 29, "effective_density_of_valence_states_at_300_K_per_cm3": 3.9e+21, "valence_top_at": "zone-boundary point k = (0.5, 0.5, 0)", "distance_to_the_next_valence_band_of_its_spin_eV": 0.0, "distance_to_the_valence_top_of_the_other_spin_eV": 0.01}, "structure": {"cell": {"a": 5.64, "b": 15.36, "c": 7.762, "beta": 108.24}, "sites": [["Fe", "4e", 0.2344, 0.1335, 0.4798], ["H", "4e", 0.0126, 0.7253, 0.7552], ["H", "4e", 0.0389, 0.5693, 0.8283], ["H", "4e", 0.2165, 0.6304, 0.9756], ["H", "4e", 0.2114, 0.6951, 0.497], ["H", "4e", 0.273, 0.072, 0.9967], ["H", "4e", 0.4604, 0.5191, 0.1495], ["H", "4e", 0.4457, 0.5569, 0.714], ["C", "4e", 0.1381, 0.5726, 0.3588], ["C", "4e", 0.2045, 0.6685, 0.3647], ["P", "4e", 0.4856, 0.1818, 0.1658], ["O", "4e", 0.0207, 0.0427, 0.2819], ["O", "4e", 0.028, 0.7138, 0.2195], ["O", "4e", 0.0482, 0.6271, 0.8865], ["O", "4e", 0.2577, 0.5284, 0.4935], ["O", "4e", 0.2836, 0.1382, 0.0027], ["O", "4e", 0.437, 0.2227, 0.6692], ["O", "4e", 0.4555, 0.0441, 0.6605], ["O", "4e", 0.4947, 0.6342, 0.1563]], "relaxed_in": "r²SCAN+U+rVV10 (U = 2.5 eV on Fe)", "starting_structure": "a measured one from the Crystallography Open Database"}, "ground_state": {"method": "r²SCAN+U+rVV10", "program": "dft", "energy_above_hull_meV_per_atom": 92, "magnetic_order": "ferrimagnetic", "kind_of_order_is_decided_in_this_method": false}, "notes_on_the_results": {"notes": ["The conduction band comes within 0.02 eV of its bottom at the zone-boundary point k = (0.5, 0.5, 0) too.", "Electrons, whose edge lies at a point near k = (0.41, 0.2, −0.54): 8.69 mₑ at 5° from the normal to the bc plane, 35.1 at 5° from c and 100 along b, with a harmonic mean of 19.6. Within the layers the mass runs from 8.69 mₑ at 5° from the normal to the bc plane to 35.1 at 5° from c, with a harmonic mean of 13.9. Their band comes within 0.02 eV of that edge at the zone-boundary point k = (0.5, 0.5, 0), where the gap counts as direct. Their density-of-states mass, that of one band with both spins which would hold as many carriers as all their valleys do, is 9.05 mₑ. At the edge's own wavevector, the next band of its spin lies 0.07 eV higher. Among the states within 0.1 eV of the edge, that vertical distance falls to about 0.01 eV. The other spin's edge lies about 0.05 eV higher.", "Holes, whose edge lies at the zone-boundary point k = (0.5, 0.5, 0): 1100 mₑ at 34° from the normal to the bc plane, 1100 along b and 6200 at 34° from c, with a harmonic mean of 1500. Within the layers the mass runs from 1100 mₑ at 34° from the normal to the bc plane to 6200 at 34° from c, with a harmonic mean of 1800. Their density-of-states mass, that of one band with both spins which would hold as many carriers as all their valleys do, is 28.9 mₑ. At the edge's own wavevector, the next band of its spin lies 0.01 eV lower. Among the states within 0.1 eV of the edge, that vertical distance falls to zero. The other spin's edge lies about 0.01 eV lower.", "The remaining notes are on the crystal's structure and ground state.", "The magnetic order is undecided, since the lowest states are too close to rank with confidence."], "on_the_method": {"known_error": "We have no test on magnets or on bands as narrow as its electrons' and holes', whose masses depend strongly on the functional and the U, and whose real carriers often hop as small polarons."}}, "run_times": {"this_property": ["r²SCAN+U+rVV10 single point with band energies, 7 runs (76 atoms, 60 k-points, spin-polarised): from 4.0 min (bands at 2 k-points) to 19 min (bands at 268 k-points) on 16 vCPUs, summing to 85 min.", "BoltzTraP2, band interpolation and Boltzmann transport (76 atoms, 16 bands, 274 irreducible k-points): 4 s on 4 vCPUs (Intel Xeon).", "Together these used 23 vCPU-hours."]}}